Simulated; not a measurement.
{"formula": "MgHgZn2S4", "space_group": "I-42m", "property": "point defect", "of": {"defect": "Hg vacancy"}, "method": {"name": "HSE06 supercell at one k-point, with the atoms held where r²SCAN left them after a search in PBEsol, and corrected for its size", "program": "VASP 6.6.1, with our DFT code for the band gap and the permittivities, and pydefect 0.10.1 for the correction", "known_error": "This sort of defect wasn't checked systematically, but donors' levels deeper than 0.1 eV were 0.3 eV from measured ones on average, and anion vacancies' 0.5 eV; it binds localised holes less deeply than our study in r²SCAN, by up to 2 eV in the widest gaps."}, "notes": ["At a charge of 0 or above, the vacancy's holes can bond the anions around it in many ways. So further starting structures brought those anions together, or moved one towards the empty site. The most promising new structures, if any, were also relaxed in r²SCAN, and count where it finds them clearly lower. A still lower one isn't ruled out.", "Only the nearest neighbours are listed, so longer bonds may be left out.", "The remaining notes are on the crystal's structure and ground state.", "The gap in r²SCAN is typically 20 to 30% too narrow, by our tests."], "caution": "Some of these results are doubtful; see the notes after them.", "values": {"host_band_gap_eV": 2.68, "stable_charges": [2, 0, -2], "further_charges_may_be_stable": true, "transition_levels": [{"charges": "+2/0", "above_valence_band_eV": 0.66, "below_conduction_band_eV": 2.01}, {"charges": "0/-2", "above_valence_band_eV": 1.14, "below_conduction_band_eV": 1.54}]}, "structure": {"cell": {"a": 5.544, "c": 11.337}, "sites": [["Mg", "2a", 0, 0, 0], ["Hg", "2b", 0, 0, 0.5], ["Zn", "4d", 0, 0.5, 0.25], ["S", "8i", 0.2406, 0.2406, 0.1358]], "relaxed_in": "r²SCAN", "starting_structure": "a calculated one from the Alexandria database"}, "ground_state": {"method": "r²SCAN", "program": "our DFT code", "energy_above_hull_meV_per_atom": 31, "magnetic_order": "none"}, "notes_on_the_results": {"notes": ["Charges from +4 to −2 were calculated, in a supercell of 48 atoms whose images lie 10.4 Å apart. There, at one mean-value k-point, away from Γ, VASP relaxed 35 defect structures with PBEsol, and then, with r²SCAN, the best at each charge that the defect held. A relaxation stops, often at its first step in the second functional, once it is predicted to gain under 4 meV more in the first or 8 meV in the second, and that gain is counted. One that runs out of steps may have up to 50 meV left. The size correction (after Kumagai and Oba) uses a static permittivity of 9.9.", "VASP then ran HSE06 on five of the defect's structures and on the perfect cell, with the atoms held. Those are the states that were stable in r²SCAN or might become so, and the hybrid hasn't tested any other charge. The valence-band top is the perfect cell's highest level, moved by r²SCAN's step from its k-point to the true top, and the gap of 2.7 eV is HSE06's by our DFT code. These values leave out spin–orbit coupling, which hardly changes the ground state's gap.", "As the Fermi level rises through the gap, the defect's charge goes from +2 to 0, then −2. (+2/0) lies 0.66 eV above the valence-band top and 2.01 eV below the conduction-band bottom. It takes more than one electron at once, and there the charge +1 lies at most 0.66 eV higher (which is what a free hole adds to the charge of 0), so the size of any negative U isn't known. (0/−2) lies 1.14 eV above the valence-band top and 1.54 eV below the conduction-band bottom. It takes more than one electron at once (negative U), and there the charge −1 lies 0.18 eV higher.", "Counting from the valence-band top, the study from r²SCAN's energies, in the same gap, has (+2/0) at 0.61 eV; (0/−1) unsettled at 0.73 eV; (−1/−2) at 1.33 eV. That study's energy at a charge of −1 isn't plain r²SCAN's, whose self-interaction tends to spread a carrier. The trapped hole's energy is taken from its orbital, as calculated in the same structure without that carrier.", "At a charge of −2, its 4 nearest S (at first 2.55 Å away) move about 0.15 Å inwards. At a charge of 0, one S atom nearby moves 1.1 Å towards the site, and then has 1 S at 2.11 Å, 1 Zn at 2.39 Å and 1 Mg at 2.47 Å, while one other S atom moves 1.0 Å towards the site. At a charge of +2, one S atom nearby moves 3.1 Å, into the empty site, and then has 2 S at 2.15 Å.", "With self-interaction taken out, the study in r²SCAN traps a hole 1.33 eV from the valence-band top, at a charge of −1. Methods can differ by half an eV or more on such a carrier, even on one structure.", "HSE06 often makes so wide a gap too narrow, by a few tenths of an eV or, in the widest, by over 2 eV, so levels may lie further from one edge or both than is given, and one just inside the true gap may be missed."]}, "run_times": {"this_property": ["Our DFT code, r²SCAN single point (8 atoms, 75 k-points): 6 s on 4 vCPUs (AMD EPYC).", "Our DFT code, HSE06 single point (8 atoms, 75 k-points): 24 s on 16 vCPUs (AMD EPYC).", "Our DFT code, r²SCAN single point with band energies (8 atoms, 147 k-points, bands at 4 k-points): 8 s on 4 vCPUs (AMD EPYC).", "Our DFT code, r²SCAN DFPT Γ-point phonons, permittivity and Born charges with their ground state (8 atoms, 5×5×5 k-mesh, further k-points of its own for the field's response): 35 s on 16 vCPUs (AMD EPYC).", "pydefect, finite-size charge corrections, 46 runs: 2 to 3 s each on 4 vCPUs (AMD EPYC), summing to 1.7 min.", "Its runs, timed or not, include those on the perfect crystal, and the semilocal search for the defect's structures."]}}